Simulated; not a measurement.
{"property": "binding energies and charge levels of a defect pair", "host": "α-Al₂O₃", "formula": "Al2O3", "space_group": "R-3c", "defect": "Ga on a site of Al next to a vacancy of O", "symbol": "Ga_Al–v_O", "method": "The defects' values and the gaps are calculated by DFT, and not measured. The main ones are the hybrid HSE06's, with PBE0's and r²SCAN's beside them where those were obtained. The program is the DFT code, a plane-wave PAW code, at 420 eV, with one mean-value k-point in each supercell. In every functional the cell is held at r²SCAN's lattice, and the host's sites and the distances between them are r²SCAN's. At each charge r²SCAN relaxed many starts in the small cell (sites, bonds made or broken, spins and random moves), and the best of those in the main cell. HSE06 then relaxed the best few at the charges that might be stable, with further starts where a carrier might settle on one atom. PBE0, whose gap is wider, relaxed HSE06's lowest states again. Charged cells have Kumagai and Oba's correction (Phys. Rev. B 89, 195205), by our own code, with the static permittivity. Band edges are the perfect crystal's in the same functional, a hybrid's from a coarse mesh plus r²SCAN's change to a fine one, and they aren't shifted to the measured gap. As a check of the size, r²SCAN's lowest structures were relaxed again in the large cell. There is no spin–orbit coupling, dispersion term or vibrational energy. Each run's spin is collinear and fixed. Open shells with no net spin were tried only on dangling bonds in a covalent crystal, or where some moments had turned over by themselves. Holes on separate anions were mostly tried only with parallel spins, so their net spin is undecided.", "known_error": "Against 60 measured levels of pairs, most of them in Si and none a deep one in an oxide, this method's HSE06 missed by 0.09 eV on average and by at most 0.42, so close levels or spins may be in the wrong order, and 14 of the 60 came out metastable or at or beyond a band's edge. Against 18 measured binding energies HSE06 missed by 0.21 eV on average and by at most 0.74, nearly always binding too strongly. Other functionals' values weren't checked against measurements. Levels in wide-gap oxides and nitrides are probably less sure, since they move with the share of exact exchange. The large cell moved about 95% of r²SCAN's levels and bindings by 0.09 eV or less, though it tends to move a layered host's further. Searching 61 defects again, with three times the random moves, found a lower state in HSE06 for 5 of them, by 0.2 to 0.5 eV, and at 7 of 183 stable charges.", "definitions": "The two parts are nearest neighbours of their kinds of site, and an interstitial lies beside its partner or on an atom beside it. A binding energy is the separate parts' energy less the pair's, so it's positive where they attract. At a fixed charge the parts share it in the cheapest way that their counted states allow, which may leave a hole (h⁺) or an electron (e⁻) to the crystal. At a given Fermi level each has its own stable charge, and electrons come and go at that level. A neutral defect is the lowest of its neutral state and its charged ones with their carriers given to the crystal, at the band's edge or self-trapped. Each charge has the lowest sites, shape and spin that were found for it, so a level may join states on unlike sites. Levels are thermodynamic. Stable charges, structures and unlabelled values are HSE06's. A level at or just beyond an edge is of a localised state, and may lie inside the real gap, above all where HSE06's is too narrow. Another functional's values are for the same charges, from its own valence band, and may lie outside its own gap. They're left out where no such state was obtained in it, or its lowest isn't counted. A state isn't counted if a carrier has over 30% of its weight spread on the far half of the atoms, so shallow, hydrogen-like levels are missing, and such a donor or acceptor shows as charged across the gap. Nor is one in which the host breaks down at an extreme charge, by joining its anions with more holes than the parts bring or by further atoms leaving their sites, though most that have a milder charge's shape do count, as do most pairs with v_O at +2. Such states weren't searched in full. A state's energy is its cell's less the perfect cell's, with its electrons exchanged at the valence band's top and no reservoir for its atoms. Its nearest atoms are in Å from its middle. An atom's moment is the spin in its share of the cell, which can be a neighbour's dangling bond's. A small v is a vacancy.", "notes_with_values_in_HSE06_unless_they_name_another_method": ["Some of these results are doubtful; see the notes after them."], "band_gap_eV": {"HSE06": 8.11, "PBE0": 8.86, "r2SCAN": 7.14}, "binding_energies": {"at_fixed_charge": [{"reaction": "Ga_Al(0) + v_O(+2) → Ga_Al–v_O(+2)", "binding_eV": {"HSE06": 0.23, "PBE0": 0.23, "r2SCAN": 0.22, "r2SCAN_in_the_large_cell": 0.23}}, {"reaction": "Ga_Al(0) + v_O(0) → Ga_Al–v_O(0)", "binding_eV": {"HSE06": 1.29, "PBE0": 1.29, "r2SCAN": 1.37, "r2SCAN_in_the_large_cell": 1.36}}, {"reaction": "Ga_Al(-1) + v_O(0) → Ga_Al–v_O(-1)", "binding_eV": {"HSE06": 1.92, "PBE0": 1.92, "r2SCAN": 2.02, "r2SCAN_in_the_large_cell": 2.02}}, {"reaction": "Ga_Al(-2) + v_O(0) → Ga_Al–v_O(-2)", "binding_eV": {"HSE06": 1.79, "PBE0": 1.79, "r2SCAN": 1.86, "r2SCAN_in_the_large_cell": 1.86}}], "by_fermi_level_in_HSE06": [{"fermi_level": "the valence band's top", "reaction": "Ga_Al(+1) + v_O(+2) + e⁻ → Ga_Al–v_O(+2)", "binding_eV": {"HSE06": 0.07}}, {"fermi_level": "mid-gap", "reaction": "Ga_Al(0) + v_O(+1) + e⁻ → Ga_Al–v_O(0)", "binding_eV": {"HSE06": 1.29}}, {"fermi_level": "the conduction band's bottom", "reaction": "Ga_Al(-2) + v_O(-2) → Ga_Al–v_O(-2) + 2 e⁻", "binding_eV": {"HSE06": 1.35}}], "between_neutral_defects_in_HSE06": {"binding_eV": {"HSE06": 1.29}, "with_their_carriers_in_the_crystal": []}, "further_apart_in_r2SCAN": {"charge": 2, "about": "Some pairings beyond nearest neighbours, on the nearest pair's kinds of site, each relaxed once at its spin, with no search. A negative energy means that it's bound more strongly.", "pairings": [{"sites_apart_Å": 3.22, "energy_above_the_nearest_pair_eV": {"r2SCAN": 0.23}}, {"sites_apart_Å": 3.43, "energy_above_the_nearest_pair_eV": {"r2SCAN": 0.23}}, {"sites_apart_Å": 3.56, "energy_above_the_nearest_pair_eV": {"r2SCAN": 0.19}}, {"sites_apart_Å": 3.86, "energy_above_the_nearest_pair_eV": {"r2SCAN": 0.1}}, {"sites_apart_Å": 4.16, "energy_above_the_nearest_pair_eV": {"r2SCAN": 0.14}}, {"sites_apart_Å": 4.33, "energy_above_the_nearest_pair_eV": {"r2SCAN": 0.15}}]}}, "stable_charges_in_HSE06": [2, 0, -1, -2], "charge_transition_levels": [{"transition": "(+2/0)", "above_valence_band_eV": {"HSE06": 3.23, "PBE0": 3.61, "r2SCAN": 2.39, "r2SCAN_in_the_large_cell": 2.39}, "below_conduction_band_in_HSE06_eV": 4.88}, {"transition": "(0/-1)", "above_valence_band_eV": {"HSE06": 7.17, "PBE0": 7.56, "r2SCAN": 6.34, "r2SCAN_in_the_large_cell": 6.34}, "below_conduction_band_in_HSE06_eV": 0.94}, {"transition": "(-1/-2)", "above_valence_band_eV": {"HSE06": 7.32, "PBE0": 7.71, "r2SCAN": 6.63, "r2SCAN_in_the_large_cell": 6.63}, "below_conduction_band_in_HSE06_eV": 0.78}], "levels_of_metastable_charges_between": [{"transition": "(+2/+1)", "above_valence_band_eV": {"HSE06": 3.25, "PBE0": 3.64, "r2SCAN": 2.35, "r2SCAN_in_the_large_cell": 2.37}, "below_conduction_band_in_HSE06_eV": 4.85}, {"transition": "(+1/0)", "above_valence_band_eV": {"HSE06": 3.2, "PBE0": 3.58, "r2SCAN": 2.42, "r2SCAN_in_the_large_cell": 2.42}, "below_conduction_band_in_HSE06_eV": 4.9}], "parts_alone": {"Ga_Al": {"stable_charges_in_HSE06": [1, 0, -2], "charge_transition_levels": [{"transition": "(+1/0)", "above_valence_band_eV": {"HSE06": 0.16, "PBE0": 0.54}, "below_conduction_band_in_HSE06_eV": 7.94}, {"transition": "(0/-2)", "above_valence_band_eV": {"HSE06": 7.5, "PBE0": 7.88, "r2SCAN": 6.73, "r2SCAN_in_the_large_cell": 6.73}, "below_conduction_band_in_HSE06_eV": 0.61}], "levels_of_metastable_charges_between": [{"transition": "(0/-1)", "above_valence_band_eV": {"HSE06": 7.8, "PBE0": 8.19, "r2SCAN": 6.99, "r2SCAN_in_the_large_cell": 6.99}, "below_conduction_band_in_HSE06_eV": 0.31}, {"transition": "(-1/-2)", "above_valence_band_eV": {"HSE06": 7.19, "PBE0": 7.57, "r2SCAN": 6.47, "r2SCAN_in_the_large_cell": 6.46}, "below_conduction_band_in_HSE06_eV": 0.91}]}, "v_O": {"stable_charges_in_HSE06": [2, 1, 0, -2], "charge_transition_levels": [{"transition": "(+2/+1)", "above_valence_band_eV": {"HSE06": 3.46, "PBE0": 3.85, "r2SCAN": 2.6, "r2SCAN_in_the_large_cell": 2.61}, "below_conduction_band_in_HSE06_eV": 4.64}, {"transition": "(+1/0)", "above_valence_band_eV": {"HSE06": 4.05, "PBE0": 4.43, "r2SCAN": 3.31, "r2SCAN_in_the_large_cell": 3.31}, "below_conduction_band_in_HSE06_eV": 4.05}, {"transition": "(0/-2)", "above_valence_band_eV": {"HSE06": 7.89, "PBE0": 8.27, "r2SCAN": 7.15, "r2SCAN_in_the_large_cell": 7.16}, "below_conduction_band_in_HSE06_eV": 0.22}], "levels_of_metastable_charges_between": [{"transition": "(0/-1)", "above_valence_band_eV": {"HSE06": 7.91, "PBE0": 8.3, "r2SCAN": 7.1, "r2SCAN_in_the_large_cell": 7.11}, "below_conduction_band_in_HSE06_eV": 0.19}, {"transition": "(-1/-2)", "above_valence_band_eV": {"HSE06": 7.86, "PBE0": 8.25, "r2SCAN": 7.21, "r2SCAN_in_the_large_cell": 7.21}, "below_conduction_band_in_HSE06_eV": 0.25}]}}, "states": [{"method": "HSE06", "charge": 2, "stable_for_fermi_levels_eV": [0.0, 3.23], "net_spin_μB": 0, "structure": "One Ga lies on a 6-fold site of Al, with 5 O at 1.81 to 2.05 Å. A 4-fold site of O is empty, 2.16 Å from the Ga.", "energy_eV": {"HSE06": -2678.363}, "of_which_Kumagai_Oba_correction_eV": 0.658, "nearest_atoms": ["Ga 0.78 -0.01 0.75", "O 2.45 -0.10 1.45", "O -0.12 1.50 1.37", "O -0.31 -1.41 1.39", "O 1.34 -1.21 -0.76", "O 1.31 1.24 -0.79", "Al -1.85 1.59 -1.75", "Al 0.82 0.03 -2.20", "Al -1.87 -1.59 0.26", "O -0.28 1.36 -2.86"], "next_state_found": {"method": "HSE06", "higher_by_eV": {"HSE06": 0.08}, "net_spin_μB": 0, "structure": "One Ga lies on a 6-fold site of Al, with 5 O at 1.86 to 2.00 Å. A 4-fold site of O is empty, 2.09 Å from the Ga."}}, {"method": "HSE06", "charge": 1, "stable_for_fermi_levels_eV": null, "net_spin_μB": 1, "structure": "One Ga lies on a 6-fold site of Al, with 5 O at 1.90 to 2.06 Å. A 4-fold site of O is empty, 1.80 Å from the Ga. Its largest moments, in μB, are 0.32 on Ga and 0.15 on Al.", "energy_eV": {"HSE06": -2675.109}, "of_which_Kumagai_Oba_correction_eV": 0.158}, {"method": "HSE06", "charge": 0, "stable_for_fermi_levels_eV": [3.23, 7.17], "net_spin_μB": 0, "structure": "One Ga lies 0.55 Å from a 6-fold site of Al, with 4 O at 1.95 to 2.22 Å. A 4-fold site of O is empty, 1.35 Å from the Ga.", "energy_eV": {"HSE06": -2671.905}, "of_which_Kumagai_Oba_correction_eV": 0, "nearest_atoms": ["Ga 0.37 -0.51 0.23", "Al 0.59 1.92 -1.12", "O 2.25 -0.73 -0.26", "O -0.20 -2.35 -0.25", "Al -1.88 0.51 -1.59", "Al -1.91 0.50 1.18", "O 1.29 0.44 1.95", "O -0.97 -0.83 1.98", "O -2.51 1.74 -0.23", "O -2.54 -0.73 -0.23", "O -0.90 1.87 -2.37", "O 1.30 -2.16 2.01"]}, {"method": "HSE06", "charge": -1, "stable_for_fermi_levels_eV": [7.17, 7.32], "net_spin_μB": 1, "structure": "One Ga lies 0.80 Å from a 6-fold site of Al, with 4 O at 1.99 to 2.56 Å and 2 Al at 2.51 to 2.59 Å. A 4-fold site of O is empty, 1.11 Å from the Ga. Its largest moments, in μB, are 0.29 on Ga, 0.23 on Al and 0.14 on Al.", "energy_eV": {"HSE06": -2664.736}, "of_which_Kumagai_Oba_correction_eV": 0.176, "nearest_atoms": ["Ga 0.34 0.40 -0.17", "Al 0.64 -1.84 1.08", "Al -1.81 -0.43 1.50", "O 2.25 0.80 0.21", "Al -1.81 -0.29 -1.27", "O -0.17 2.48 0.21", "O 1.31 -0.35 -2.00", "O -2.47 -1.63 0.18", "O -1.02 0.99 -2.25", "O -2.56 0.87 0.17"]}, {"method": "HSE06", "charge": -2, "stable_for_fermi_levels_eV": [7.32, 8.11], "net_spin_μB": 0, "structure": "One Ga lies 0.83 Å from a 4-fold site of O, with 4 O at 2.12 to 2.72 Å and 3 Al at 2.33 to 2.67 Å. A 6-fold site of Al is empty, 1.10 Å from the Ga.", "energy_eV": {"HSE06": -2657.414}, "of_which_Kumagai_Oba_correction_eV": 0.701, "nearest_atoms": ["Ga -0.15 -0.46 0.26", "O 1.83 0.26 0.63", "O -0.63 2.06 0.61", "O 0.85 -0.87 -1.56", "O 0.90 1.78 -1.72", "O -1.49 0.52 -1.89", "Al 0.29 -2.42 1.46", "Al -2.25 -0.69 -0.84", "Al 0.10 0.51 -2.78"], "next_state_found": {"method": "HSE06", "higher_by_eV": {"HSE06": 0.24}, "net_spin_μB": 0, "structure": "One Ga lies 0.51 Å from a 6-fold site of Al, with 5 O at 2.09 to 2.55 Å. A 4-fold site of O is empty, 1.55 Å from the Ga."}}, {"method": "HSE06", "charge": -3, "stable_for_fermi_levels_eV": null, "net_spin_μB": 1, "structure": "One Ga lies 0.54 Å from a 6-fold site of Al, with 4 O at 1.95 to 2.52 Å and 1 Al at 2.37 Å. A 4-fold site of O is empty, 1.60 Å from the Ga. Of the host's other atoms, these have drawn together: Al–Al from 3.50 to 2.67 Å. Of the host's other atoms, these have drawn apart: Al–O from 1.97 to 2.57 Å and Al–O from 1.97 to 2.89 Å. Its largest moments, in μB, are 0.28 on Al, 0.13 on Ga and 0.12 on Al.", "energy_eV": {"HSE06": -2648.885}, "of_which_Kumagai_Oba_correction_eV": 1.452}, {"method": "HSE06", "charge": -4, "stable_for_fermi_levels_eV": null, "net_spin_μB": 0, "structure": "One Ga lies 0.49 Å from a 6-fold site of Al, with 5 O at 2.02 to 2.57 Å and 3 Al at 2.36 to 2.58 Å. A 4-fold site of O is empty, 1.50 Å from the Ga. Of the host's other atoms, these have drawn together: Al–Al from 3.50 to 2.79 Å and Al–Al from 3.50 to 2.79 Å. Of the host's other atoms, these have drawn apart: Al–O from 1.97 to 2.93 Å, Al–O from 1.97 to 2.93 Å, Al–O from 1.97 to 2.68 Å, O–Al from 1.97 to 2.60 Å and O–Al from 1.97 to 2.78 Å.", "energy_eV": {"HSE06": -2640.866}, "of_which_Kumagai_Oba_correction_eV": 2.527}], "search": {"charges_tried": [-6, -5, -4, -3, -2, -1, 0, 1, 2], "r2SCAN_relaxations_in_the_small_cell": 401, "r2SCAN_relaxations_in_the_main_cell": 51, "HSE06_relaxations": 21}, "host_crystal": {"lattice": "relaxed in r²SCAN", "primitive_cell_Å": ["-4.7587 0.0000 0.0000", "2.3794 -4.1212 0.0000", "-2.3794 1.3737 4.3315"], "atoms_Å": ["Al -4.7587 0.0000 1.9243", "Al 0.0000 -2.7474 2.4072", "Al -2.3794 -1.3737 0.2415", "Al -2.3794 -1.3737 4.0901", "O -3.3008 0.0000 3.2487", "O -1.4579 -2.7474 1.0829", "O -3.1083 -2.8586 3.2487", "O -1.6504 0.1112 1.0829", "O -0.7289 -1.2626 3.2487", "O -4.0298 -1.4849 1.0829"], "static_permittivity_in_r2SCAN_xx_yy_zz": [9.3, 9.3, 11.3], "supercells": {"small": {"atoms": 80, "nearest_image_Å": 9.5}, "main": {"atoms": 190, "nearest_image_Å": 12.7, "matrix": [[-2, -3, -1], [0, 2, -1], [3, 0, -1]], "k_point": [0.23, -0.23, -0.25]}, "large": {"atoms": 380, "nearest_image_Å": 16.1}}}, "notes_on_the_results": {"notes_with_values_in_HSE06_unless_they_name_another_method": ["Ga_Al(-2) has more electrons than such parts usually hold, near the conduction band, so some may be the host's own.", "v_O(-4) has a state in which atoms of the host have left their sites to take the further electrons, which isn't counted. It would lie under the more positive charges for a Fermi level above 8.07 eV."]}, "run_times": ["search of many r²SCAN relaxations, four at a time, in the small cell, 13 runs (79 to 80 atoms): 416 to 826 s each on 16 vCPUs (AMD EPYC).", "r²SCAN relaxation, in the main cell, 58 runs: 32 to 236 s each on 8 vCPUs (AMD EPYC, Intel Xeon).", "HSE06 band edges, in the primitive cell (10 atoms): 9 s on 32 vCPUs (AMD EPYC).", "r²SCAN band edges, in the primitive cell, 2 runs (10 atoms): 8 to 29 s each on 32 vCPUs (AMD EPYC).", "HSE06 relaxation, in the main cell, 22 runs: 5 to 20 s each on one H100.", "r²SCAN relaxation, in the large cell: 32 s on 32 vCPUs (AMD EPYC).", "r²SCAN relaxation, in the large cell, 6 runs: 5 to 8 s each on one H100.", "PBE0 relaxation, in the main cell, 7 runs: 5 to 8 s each on one H100.", "PBE0 band edges, in the primitive cell (10 atoms): 10 s on 32 vCPUs (AMD EPYC)."]}